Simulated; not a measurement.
{"formula": "Ba3AuN", "space_group": "P2_1/m", "property": "relaxed structure and formation energy", "method": {"name": "r²SCAN+rVV10", "program": "dft"}, "notes": ["The values with spin–orbit coupling rest on a further run, with no atom moved. All the others leave it out.", "The hull is built from a list of measured and predicted phases of these elements, in the same method. Most of those were relaxed by a learned potential and then loosely by DFT, which in a few left the potential's cell as it was.", "In our tests the cohesive energies of 22 transition metals missed by 0.4 eV per atom on average, and a compound carries its elements' errors in proportion.", "The states at the Fermi level are averaged over about 0.1 eV.", "A label such as Ba1 counts that element's sites, in the structure's order.", "The formation energy is relative to bcc Ba, fcc Au and N₂ molecules.", "Our list of phases has no other structure of this formula, so none was compared."], "caution": "Some of these results are doubtful; see the notes after them.", "values": {"formation_energy_eV_per_atom": -0.597, "energy_above_hull_meV_per_atom": 88, "cohesive_energy_eV_per_atom": 3.65, "band_gap_eV": 0.0, "states_at_fermi_level_per_eV_per_atom": 0.5, "unenhanced_sommerfeld_coefficient_mJ_per_K2_per_mol_of_atoms": 1.19, "density_g_per_cm3": 5.7, "volume_Å3_per_atom": 36.28, "magnetic_order": "none", "formation_energy_with_spin_orbit_eV_per_atom": -0.591, "band_gap_with_spin_orbit_eV": 0.0, "states_at_fermi_level_with_spin_orbit_per_eV_per_atom": 0.52, "dimensions_of_bonding": 3, "is_polar": false, "nearest_neighbours_Å": {"Ba–N": 2.44, "Ba–Au": 3.33}, "neighbours": {"Ba1": "3 N (1 at 2.57 and 2 at 2.88 Å), 2 Au at 3.38 and 4.28 Å and 7 Ba at 3.63 to 4.26 Å", "Ba2": "1 N at 2.44 Å and 3 Au (2 at 3.33 and 1 at 3.54 Å)", "Ba3": "1 N at 2.47 Å and 3 Au (1 at 3.41 and 2 at 3.73 Å)", "Au": "8 Ba (7 at 3.33 to 3.73 and 1 at 4.28 Å)", "N": "5 Ba at 2.44 to 2.88 Å [NBa₅ trigonal bipyramid]"}, "lowest_mixture_of_other_formulas": [{"formula": "Ba2N", "space_group": "R-3m", "share_of_atoms": 0.6, "formation_energy_eV_per_atom": -0.637, "structure_is_from": "the Materials Project"}, {"formula": "BaAu", "space_group": "Pnma", "share_of_atoms": 0.4, "formation_energy_eV_per_atom": -0.756, "structure_is_from": "the Materials Project"}], "energy_above_that_mixture_meV_per_atom": 88}, "structure": {"cell": {"a": 7.382, "b": 5.713, "c": 8.964, "beta": 106.31}, "sites": [["Ba", "2e", -0.0195, 0.25, 0.1196], ["Ba", "2e", 0.3436, 0.25, 0.825], ["Ba", "2e", 0.7542, 0.25, 0.6045], ["Au", "2e", 0.4573, 0.25, 0.2362], ["N", "2e", 0.0207, 0.25, 0.8439]], "relaxed_in": "r²SCAN+rVV10", "before_relaxation": {"source": "a calculated one from the Alexandria database", "space_group": "P2_1/m", "cell": {"a": 7.574, "b": 5.079, "c": 10.959, "beta": 103.9}, "sites": [["Ba", "2e", 0.0991, 0.25, 0.1078], ["Ba", "2e", 0.315, 0.25, 0.7917], ["Ba", "2e", 0.7846, 0.25, 0.6114], ["Au", "2e", 0.4808, 0.25, 0.327], ["N", "2e", 0.007, 0.25, 0.8397]]}}, "notes_on_the_results": {"notes": ["DFT reaches this structure both by itself and after a learned potential has taken the relaxation's first steps. No distortion of lower symmetry was looked for, except any that an order of spins or orbitals brings, so the crystal may be unstable against one.", "The crystal's relaxation moved far from the starting structure.", "Through its 3 N, Ba1 shares edges with 2 Ba, and corners with 8 Ba (Ba–N–Ba 92 to 167°). Through their 1 N, Ba2 and Ba3 each share corners with 4 Ba (Ba–N–Ba 92 to 124°). That count leaves out Au.", "No lower state came from starting with parallel spins."], "on_the_method": {"known_error": "On compounds with a large volume per atom in our tests, it missed measured formation enthalpies by 0.06 eV per atom and volumes by 1.7% on average. Its competing phases and elements may have used any of our builds. Put on one zero, their energies agreed within 0.13 meV per atom in nine of ten, but about one magnetic run in fifty ended in another state."}}, "run_times": {"relaxation_and_ground_state": ["The learned potential PET-MAD, first guess at the structure, which DFT may not use (10 atoms): 12 s on 4 vCPUs (Intel Xeon).", "r²SCAN+rVV10 single point, 4 runs (10 atoms): from 19 s (90 k-points, light settings) to 42 s (24 k-points, spin-polarised) on 4 vCPUs (Intel Xeon), summing to 2.2 min.", "r²SCAN+rVV10 single point, 4 runs (10 atoms, spin-polarised, light settings): from 7 s (96 k-points) to 32 s (90 k-points) on 16 vCPUs, summing to 86 s.", "r²SCAN+rVV10 relaxation, 7 runs (10 atoms): from 9 s (36 k-points, spin-polarised, 4 steps) to 97 s (252 k-points, spin-polarised, 5 steps) on 16 vCPUs, summing to 5.3 min.", "r²SCAN+rVV10 single point with band energies (10 atoms, 120 k-points, bands at 198 k-points): 13 s on 16 vCPUs (AMD EPYC).", "r²SCAN+rVV10 single point with density of states (10 atoms, 54 k-points, 432-point k-mesh for the density of states): 9 s on 16 vCPUs (Intel Xeon).", "r²SCAN+rVV10+SOC single point with density of states (10 atoms, 54 k-points, 432-point k-mesh for the density of states): 30 s on 16 vCPUs (AMD EPYC).", "Together these used 2.2 vCPU-hours."]}}